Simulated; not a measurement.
{"formula": "ScHf2P3", "space_group": "Pnma", "property": "plasma frequency and Fermi velocity", "method": {"name": "r²SCAN", "program": "The DFT code and BoltzTraP2 26.3.1", "known_error": "In our tests on 28 metals, its plasma frequencies missed the measured ones by 13% in the median and were mostly too high, most of all in the magnets Fe and FeSn, at 1.7 and 2.6 times the measured."}, "notes": ["BoltzTraP2 interpolated the bands from 1521 irreducible k-points. The sums over the Fermi surface are at 300 K, without spin–orbit coupling. The plasma frequency is Drude's, unscreened. All electrons are taken to have one mean free path λ, which isn't calculated. Correlations that make electrons heavier are left out."], "structure": {"cell": {"a": 7.419, "b": 5.25, "c": 11.125}, "sites": [["Sc", "4c", 0.1254, 0.25, 0.0815], ["Hf", "4c", 0.124, 0.25, 0.7515], ["Hf", "4c", 0.125, 0.25, 0.4169], ["P", "4c", 0.3727, 0.25, 0.5841], ["P", "4c", 0.3751, 0.25, 0.2502], ["P", "4c", 0.3762, 0.25, 0.9161]], "relaxed_in": "r²SCAN", "starting_structure": "a calculated one from the Alexandria database"}, "values": {"plasma_frequency_eV": 5.24, "rms_fermi_velocity_1e5_m_per_s": 7.43, "resistivity_times_mean_free_path_1e-16_ohm_m2": 14.1, "lowest_plasma_frequency_eV": 4.73, "highest_plasma_frequency_eV": 5.8, "resistivity_times_mean_free_path_along_best_axis_1e-16_ohm_m2": 11.6, "resistivity_times_mean_free_path_along_worst_axis_1e-16_ohm_m2": 17.1}, "ground_state": {"method": "r²SCAN", "program": "dft", "energy_above_hull_meV_per_atom": 28, "magnetic_order": "none"}, "notes_on_the_results": {"notes": ["The plasma frequency is 5.80 eV along b, 5.14 along a and 4.73 along c, with a root mean square of 5.24. On their own k-mesh, these sums have 0.34 states per eV and atom at the Fermi level.", "The resistivity times λ is 11.6 × 10⁻¹⁶ Ω m² along b, 14.6 along a and 17.1 along c, with a harmonic mean of 14.1."]}, "run_times": {"this_property": ["r²SCAN single point with band energies, 10 runs (24 atoms, 108 k-points): from 44 s (bands at 42 k-points) to 2.7 min (bands at 320 k-points) on 16 vCPUs, summing to 18 min.", "BoltzTraP2, band interpolation and Boltzmann transport, 5 runs (24 atoms): from 5 s (11 bands, 42 irreducible k-points) to 21 s (12 bands, 1,521 irreducible k-points) on 4 vCPUs (AMD EPYC), summing to 46 s.", "Together these used 4.9 vCPU-hours."]}}